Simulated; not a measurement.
{"formula": "Gd2CuO4", "space_group": "Cmce", "property": "surface energy and band edges", "of": {"face": "(1 0 0)", "termination": "half a plane of CuO2, with Gd at 1.81 Å beneath it as cut"}, "method": {"name": "r²SCAN on a slab, with HSE06 for the band edges that are marked so", "program": "dft", "known_error": "Magnets with a gap are untested, and on ten faces of other crystals ionisation energies were on average 0.8 eV too low in r²SCAN and 0.4 eV off in HSE06, and up to 1.7 and 1.1 too low."}, "notes": ["The slab was started in the crystal's magnetic order, and no other was tried at the face.", "The moments are sizes, for each element's outermost atoms, however deep those lie. Each is within a sphere whose radius is about 0.4 of its atom's shortest bond, so a change in that bond at the face changes the value by that alone.", "The cut leaves half of one plane on each side, and a face that ends in a whole plane can have very different values.", "The cut breaks 26.5 Gd–O (2.49 to 2.83 Å) and 13.3 Cu–O (1.95 Å) bonds per nm², for the two new faces together.", "The slab's atoms weren't shaken in DFT, so any distortion that orders the orbitals at the face may have been missed. In our tests with a U on six faces whose ions have a choice of orbitals, shaking lowered two surface energies, by 12 and 23%.", "The slab is bare and stoichiometric. A learned potential (PET-OMat, with Tb for Gd) chose its cut and starting positions, from which r²SCAN relaxed it, with its middle held. A reconstruction may have been missed.", "The remaining notes are on the crystal's structure and ground state.", "r²SCAN can choose the wrong magnetic order, or give one to a crystal that really has none."], "caution": "The crystal's structure or ground state is in some doubt; see the notes after the results.", "structure": {"cell": {"a": 11.949, "b": 5.494, "c": 5.493}, "sites": [["Gd", "8d", 0.3487, 0, 0], ["Cu", "4a", 0, 0, 0], ["O", "8e", 0.25, 0.2428, 0.25], ["O", "8f", 0, 0.2193, 0.7198]], "relaxed_in": "r²SCAN", "starting_structure": "a calculated one from the Open Quantum Materials Database", "slab": {"atoms": 42, "thickness_A": 17.9, "surface_cell": {"a": 5.49, "b": 5.49, "gamma": 90.0}}}, "values": {"surface_energy_J_per_m2": 1.37, "ionisation_energy_eV": 6.05, "electron_affinity_eV": 5.54, "ionisation_energy_hse06_eV": 6.81, "electron_affinity_hse06_eV": 4.18, "gap_at_face_eV": 0.52, "tensile_surface_stress_averaged_over_directions_N_per_m": -0.4, "outer_atoms_move_out_from_slab_middle_A": {"Cu": -0.05, "O": -0.35}, "moment_within_spheres_of_topmost_atoms_μB": {"Cu": 0.42, "Gd": 6.83}, "their_moment_within_spheres_in_the_crystal_μB": {"Cu": 0.49, "Gd": 6.84}}, "ground_state": {"method": "r²SCAN", "program": "dft", "energy_above_hull_meV_per_atom": 0, "magnetic_order": "antiferromagnetic"}, "notes_on_the_results": {"notes": ["The remaining notes are on the crystal's structure and ground state.", "Without a U, the gap in r²SCAN of a compound with moments on an open d shell can be several times too narrow."]}, "run_times": {"this_property": ["The learned potential PET-OMat, first guess at the structure, which DFT may not use (14 atoms): 8 s on 4 vCPUs (Intel Xeon).", "The learned potential PET-OMat, screening and relaxations of candidate slabs, 3 runs (at most 96 atoms): from 66 s (1 face) to 5.5 min (14 faces) on 16 vCPUs (AMD EPYC), summing to 9.5 min.", "r²SCAN relaxation in a fixed cell, 8 runs (spin-polarised, cell with vacuum): from 60 s (28 atoms, 25 k-points, 5 steps) to 5.4 min (140 atoms, 6 k-points, 5 steps) on 16 vCPUs (AMD EPYC), summing to 22 min.", "r²SCAN single point, 16 runs (spin-polarised): from 23 s (14 atoms, 6×6×6 k-mesh) to 11 min (140 atoms, 12 k-points, cell with vacuum) on 16 vCPUs (AMD EPYC), summing to 35 min.", "r²SCAN single point (28 atoms, 9 k-points, spin-polarised, cell with vacuum): 47 s on 4 vCPUs (AMD EPYC).", "r²SCAN single point with band energies, 5 runs (spin-polarised): from 21 s (14 atoms, 162 k-points, bands at 1 k-point) to 17 min (140 atoms, 12 k-points, bands at 17 k-points, cell with vacuum) on 16 vCPUs (AMD EPYC), summing to 32 min.", "r²SCAN single point with band energies (14 atoms, 36 k-points, bands at 1 k-point, spin-polarised): 18 s on 4 vCPUs (AMD EPYC).", "HSE06 single point with band energies (14 atoms, 36 k-points, bands at 5 k-points, spin-polarised): 68 s on 16 vCPUs (AMD EPYC).", "HSE06 single point, 3 runs (spin-polarised, cell with vacuum): from 2.0 min (28 atoms, 9 k-points) to 7.5 min (56 atoms, 6 k-points) on 16 vCPUs (AMD EPYC), summing to 12 min.", "HSE06 single point (84 atoms, 6 k-points, spin-polarised, cell with vacuum): 8.8 min on 32 vCPUs (Intel Xeon).", "Together these used 34 vCPU-hours.", "These runs were for 4 cuts of its faces together."]}}